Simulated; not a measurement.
{"formula": "Mn2SiO4", "space_group": "Pnma", "property": "relaxed structure and ground state", "method": {"name": "PBE+U (U = 3.9 eV on Mn)", "program": "dft", "in_general": "The crystal is relaxed with density functional theory in a plane-wave PAW code, using PBE+U, with spin. That is PBE, a GGA functional, with Dudarev's U of 2.4 eV on V, 2.8 eV on Cr, 3.9 eV on Mn, 3.5 eV on Fe, 3.32 eV on Co, 6.2 eV on Ni, 4.38 eV on Mo and 6.2 eV on W. DFT starts from a learned potential's guess (PET-MAD or PET-OMat) where that lies near the starting structure, and from the starting structure too where the guess goes far. A few collinear magnetic orders are tried wherever a moment survives, and the relaxation keeps the starting symmetry unless such an order, or an order of the orbitals, lowers it. All this is at 0 K, for perfectly ordered crystals, without zero-point energy, spin–orbit coupling or long-range dispersion forces. Each U acts on the metal's d orbitals, made orthogonal to its neighbours' orbitals. The values are those that Wang et al. use (2021, Sci. Rep. 11, 15496), but we refitted V's, Cr's and Fe's to measured enthalpies, since theirs act on other orbitals and are too strong on these. With a U the d electrons can settle in several states, so the DFT code searches for the lowest within the cell. Where its orbitals have less symmetry than the crystal, the atoms are free to follow.", "caveats": ["The reference energies of O₂, F₂, Cl₂ and each metal with a U, and most values of U, were fitted to measured formation enthalpies, which may have included this crystal's."]}, "caution": "Some of these results are doubtful; see the notes after them.", "structure": {"cell": {"a": 10.794, "b": 6.336, "c": 4.967}, "sites": [["Mn", "4a", 0, 0, 0], ["Mn", "4c", 0.2193, 0.25, 0.4885], ["Si", "4c", 0.4037, 0.25, 0.927], ["O", "4c", 0.0458, 0.25, 0.7096], ["O", "4c", 0.4057, 0.25, 0.2565], ["O", "8d", 0.1633, 0.5418, 0.287]], "relaxed_in": "PBE+U (U = 3.9 eV on Mn)", "starting_structure": "a measured one from the Crystallography Open Database", "before_relaxation": {"space_group": "Pnma", "cell": {"a": 10.6, "b": 6.258, "c": 4.903}, "sites": [["Mn", "4a", 0, 0, 0], ["Mn", "4c", 0.2197, 0.25, 0.488], ["Si", "4c", 0.4034, 0.25, 0.9275], ["O", "4c", 0.044, 0.25, 0.711], ["O", "4c", 0.4069, 0.25, 0.2577], ["O", "8d", 0.1636, 0.5417, 0.2874]]}}, "values": {"volume_Å3_per_atom": 12.13, "density_g_per_cm3": 3.95, "formation_energy_eV_per_atom": -2.548, "band_gap_eV": 2.61, "least_direct_gap_eV": 2.65, "magnetic_order": "antiferromagnetic", "net_spin_moment_μB_per_formula_unit": 0.0, "largest_atomic_spin_moment_μB": 4.26}, "measured": ["Measured at an unlisted temperature: a = 10.600 Å, b = 6.258 Å and c = 4.903 Å (Yamazaki and Toraya, Journal of Applied Crystallography, 1999; COD 9015849). The relaxed volume is 4.5% larger. In the measured cell, the relaxed fractional coordinates put every atom within 0.02 Å of its measured place."], "notes_on_the_results": {"notes": ["Relaxed Mn₂SiO₄: space group Pnma, 28 atoms in the primitive cell, 12.13 Å³ per atom, 3.95 g/cm³", "Neighbours: Mn1 has 6 O (2 at 2.20, 2 at 2.24 and 2 at 2.28 Å) [MnO₆ octahedron, angles 71 to 109°]. Mn2 has 6 O at 2.17 to 2.35 Å [MnO₆ octahedron, angles 68 to 115°]. Si has 4 O (1 at 1.64, 2 at 1.66 and 1 at 1.68 Å) [SiO₄ tetrahedron, angles 103 to 115°]. O1 has 1 Si at 1.68 Å and 3 Mn (1 at 2.17 and 2 at 2.20 Å). O2 has 1 Si at 1.64 Å and 3 Mn (2 at 2.24 and 1 at 2.32 Å). O3 has 1 Si at 1.66 Å and 3 Mn (1 at 2.19, 1 at 2.28 and 1 at 2.35 Å). The shortest Mn–Si distance is 2.84 Å, Mn–Mn 3.17 Å and Si–Si 3.86 Å.", "Formation energy: −2.548 eV per atom, from Mn's fitted energy, Si (space group Fd-3m) and O₂'s fitted energy.", "Magnetism: antiferromagnetic, with no net moment. Spins are opposed in all of the Mn1–Mn1 pairs at 3.17 Å and in half of the Mn1–Mn2 pairs at 3.42 Å. The moments within atomic spheres, whose radii are about 0.4 of each atom's shortest bond and so grow with it, are Mn1 ±4.26, Mn2 ±4.26 μB.", "This is the lowest state found from 37 collinear starts. On the structure relaxed from parallel spins, rougher runs with fewer k-points give the states these energies in meV per Mn, by the share of pairs that are opposed: this order (all of Mn1–Mn1 at 3.18 Å, half of Mn1–Mn2 at 3.75 Å, all of Mn2–Mn2 at 5.71 Å and all of Mn1–Mn1 at 5.94 Å), −21; all of Mn1–Mn1 at 3.18 Å, half of Mn1–Mn2 at 3.75 Å, all of Mn2–Mn2 at 5.71 Å and none of Mn1–Mn1 at 5.94 Å, −21; all of Mn1–Mn1 at 3.18 Å, half of Mn1–Mn2 at 3.75 Å, none of Mn2–Mn2 at 5.71 Å and all of Mn1–Mn1 at 5.94 Å, −20; parallel, 0. With each relaxed and with the full k-points, this state lies 21 meV per Mn below parallel spins. The list leaves out further states, from −20 up.", "This order shifts atoms by up to 0.02 Å, which is averaged out in the structure above.", "Occupations of the d shells' natural orbitals, out of 1 for each spin, with U = 3.9 eV on Mn: Mn1, majority 1.00 × 4, 0.99 and minority 0.09, 0.08, 0.03, 0.02 × 2; Mn2, majority 1.00 × 3, 0.99 × 2 and minority 0.08, 0.07, 0.03, 0.02 × 2.", "Band gap (PBE+U): 2.61 eV, indirect, from a point near k = (0, 0.32, 0.37) to Γ. The least direct gap is 2.65 eV, at Γ. Here k is in the reciprocal axes of the conventional cell."]}, "run_times": {"this_calculation": ["The learned potential PET-OMat, first guess at the structure, which DFT may not use (28 atoms): 11 s on 4 vCPUs (Intel Xeon).", "PBE+U single point, 37 runs (spin-polarised): from 12 s (28 atoms, 16 k-points, light settings) to 35 s (56 atoms, 8 k-points, light settings) on 4 vCPUs (AMD EPYC), summing to 11 min.", "PBE+U single point, 7 runs (spin-polarised): from 11 s (56 atoms, 12 k-points, light settings) to 39 s (28 atoms, 120 k-points) on 16 vCPUs (AMD EPYC), summing to 2.6 min.", "PBE+U relaxation, 4 runs (28 atoms, spin-polarised): from 83 s (36 k-points, 6 steps) to 5.3 min (120 k-points, 9 steps) on 16 vCPUs, summing to 13 min.", "PBE+U single point with band energies, 3 runs (28 atoms, 120 k-points, spin-polarised): from 45 s (bands at 20 k-points) to 88 s (bands at 90 k-points) on 16 vCPUs (AMD EPYC), summing to 3.3 min.", "Together these used 5.8 vCPU-hours."]}}